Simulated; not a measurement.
{"formula": "YPd8", "space_group": "I4/mmm", "property": "plasma frequency and Fermi velocity", "method": {"name": "r²SCAN", "program": "The DFT code and BoltzTraP2 26.3.1", "known_error": "In our tests on 28 metals, its plasma frequencies missed the measured ones by 13% in the median and were mostly too high, most of all in the magnets Fe and FeSn, at 1.7 and 2.6 times the measured."}, "notes": ["BoltzTraP2 interpolated the bands from 7017 irreducible k-points. The sums over the Fermi surface are at 300 K, without spin–orbit coupling. The plasma frequency is Drude's, unscreened. All electrons are taken to have one mean free path λ, which isn't calculated. Correlations that make electrons heavier are left out."], "structure": {"cell": {"a": 8.48, "c": 3.988}, "sites": [["Y", "2a", 0, 0, 0], ["Pd", "8h", 0.3291, 0.3291, 0], ["Pd", "8i", 0.3365, 0, 0]], "relaxed_in": "r²SCAN", "starting_structure": "a calculated one from the Alexandria database"}, "values": {"plasma_frequency_eV": 4.68, "rms_fermi_velocity_1e5_m_per_s": 3.46, "resistivity_times_mean_free_path_1e-16_ohm_m2": 10.1, "lowest_plasma_frequency_eV": 4.59, "highest_plasma_frequency_eV": 4.85, "resistivity_times_mean_free_path_along_best_axis_1e-16_ohm_m2": 8.99, "resistivity_times_mean_free_path_along_worst_axis_1e-16_ohm_m2": 10.8}, "ground_state": {"method": "r²SCAN", "program": "dft", "energy_above_hull_meV_per_atom": 3, "magnetic_order": "none"}, "notes_on_the_results": {"notes": ["The plasma frequency is 4.59 eV in the ab plane and 4.85 along c, with a root mean square of 4.68. On their own k-mesh, these sums have 1.11 states per eV and atom at the Fermi level.", "The resistivity times λ is 10.8 × 10⁻¹⁶ Ω m² in the ab plane and 8.99 along c, with a harmonic mean of 10.1."]}, "run_times": {"this_property": ["r²SCAN single point with band energies (9 atoms, 320 k-points, bands at 78 k-points): 17 s on 4 vCPUs (AMD EPYC).", "r²SCAN single point with band energies, 20 runs (9 atoms, 320 k-points): from 9 s (bands at 150 k-points) to 21 s (bands at 877 k-points) on 16 vCPUs (AMD EPYC), summing to 5.4 min.", "BoltzTraP2, band interpolation and Boltzmann transport, 5 runs (9 atoms, 9 bands): from 15 s (150 irreducible k-points) to 77 s (2,418 irreducible k-points) on 4 vCPUs (AMD EPYC), summing to 2.5 min.", "BoltzTraP2, band interpolation and Boltzmann transport (9 atoms, 9 bands, 7,017 irreducible k-points): 6.1 min on 32 vCPUs (AMD EPYC).", "Together these used 4.9 vCPU-hours."]}}